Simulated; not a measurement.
{"formula": "SrCu3Al5", "space_group": "Cmcm", "property": "Bader charges", "method": {"name": "r²SCAN, with Bader's analysis of the density", "program": "our DFT code", "known_error": "In our tests on over 100 crystals, our DFT code's and VASP's mean charges of an element differed by 0.01 e in the median, and by about 0.3 e at most, in perchlorates, where our DFT code's match a calculation with all the electrons."}, "notes": ["Sites are numbered by element in the order of the structure's list, and are given only where an element's atoms differ by 0.05 e or more.", "A Bader charge is not an oxidation state: in a salt it's usually smaller, and in an alloy it also counts how the atoms share the space.", "Our own script averages the atoms' charges, and gives any maximum of the density on a bond between two like atoms of a non-metal or metalloid to those atoms.", "Electrons between the atoms, as in an electride, count as an atom's unless the density has a maximum there."], "values": {"mean_charges_e": {"Sr": 1.39, "Cu": -2.21, "Al": 1.05}, "charges_of_unlike_sites_e": {"Cu1": -2.01, "Cu2": -2.32, "Al1": 1.06, "Al2": 1.12, "Al3": 0.97}, "mean_basin_volumes_Å3": {"Sr": 19.9, "Cu": 25.9, "Al": 12.3}}, "structure": {"cell": {"a": 3.998, "b": 12.508, "c": 12.71}, "sites": [["Sr", "4c", 0, 0.1588, 0.25], ["Cu", "4c", 0, 0.8734, 0.25], ["Cu", "8f", 0, 0.3909, 0.5386], ["Al", "4a", 0, 0, 0], ["Al", "8f", 0, 0.1995, 0.5653], ["Al", "8f", 0, 0.441, 0.1492]], "relaxed_in": "r²SCAN", "starting_structure": "a calculated one from the Alexandria database"}, "ground_state": {"method": "r²SCAN", "program": "our DFT code", "energy_above_hull_meV_per_atom": 50, "magnetic_order": "none"}, "run_times": {"this_property": ["Our DFT code, r²SCAN single point with Bader charges (18 atoms, 324 k-points): 29 s on 16 vCPUs (AMD EPYC)."]}}